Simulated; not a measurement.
{"formula": "InRhO3", "space_group": "Pnma", "property": "orbital make-up of the electronic states", "method": {"name": "r²SCAN, with Löwdin's projections of the states", "program": "our DFT code", "known_error": "In our tests on 61 crystals, our DFT code and VASP agreed within 0.05 eV on a centre and 1 point on a share nine times in ten, but another choice of orbitals often changes a share by 10 to 60% of itself, and typically moves a centre by 0.1 eV, or by 0.3 for an early metal's d and 0.7 for a metal's p."}, "notes": ["Our DFT code projects the states on free atoms' orbitals, made orthogonal by Löwdin's method, and our own script averages over energy, so counts and shares are approximate.", "A shell's centre is the mean energy of the middle 80% of its filled states, over all its element's atoms, and its marks are the means around their 10% and 90% points. Its count includes its share of the bonds, so a formally empty shell has one too.", "What a shell has below the lowest energy that is counted, as in the 2s bands of N, O and F, is left out, so its count can be short.", "Energies are from the valence-band top, and states are counted down to −12 eV, or −17 for In 5s. A shell may have gaps between its marks, so its centre is a mean and needn't be a level. Weight in a distant band can pull a mark far out, and the centre too.", "The shares of the highest filled and the lowest empty state are means over any states that are degenerate with them. Those within 0.3 eV can differ, since a flatter band nearby can outweigh that state.", "The rest of the states lies in shells that aren't named, such as most elements' outer s, or in no orbital, as between the atoms. Most metals' empty p shells aren't projected on, so their neighbours' counts and shares take in part of that weight.", "These states are calculated without spin–orbit coupling, which would split In 5p.", "The remaining notes are on the crystal's structure and ground state.", "A real form can lie above another if it is made at high pressure or temperature. DFT can also misrank two forms, as r²SCAN puts rutile above anatase, and hcp Co above bcc.", "The gap of an oxide of Zn, Cd, In or tetravalent Sn in r²SCAN is often half the real one."], "caution": "The crystal's structure or ground state is in some doubt; see the notes after the results.", "structure": {"cell": {"a": 5.435, "b": 7.729, "c": 5.255}, "sites": [["In", "4c", 0.0646, 0.25, 0.4744], ["Rh", "4a", 0, 0, 0], ["O", "4c", 0.431, 0.25, 0.6374], ["O", "8d", 0.1983, 0.5775, 0.695]], "relaxed_in": "r²SCAN", "starting_structure": "a calculated one from the Materials Project"}, "values": {"filled_shells": {"In 5s": {"electrons_per_atom": 0.6, "centre_eV": -6.19, "lower_mark_eV": -8.0, "upper_mark_eV": -1.2}, "In 5p": {"electrons_per_atom": 0.7, "centre_eV": -5.21, "lower_mark_eV": -6.9, "upper_mark_eV": -1.9}, "Rh 4d": {"electrons_per_atom": 7.3, "centre_eV": -2.56, "lower_mark_eV": -6.6, "upper_mark_eV": -0.5}, "O 2p": {"electrons_per_atom": 4.9, "centre_eV": -4.46, "lower_mark_eV": -6.9, "upper_mark_eV": -1.8}}, "shares_within_0.3_eV_of_the_valence_band_top_percent": {"Rh 4d": 63, "O 2p": 33, "In 5p": 2, "In 5s": 1, "the rest": 1}, "shares_within_0.3_eV_of_the_conduction_band_bottom_percent": {"Rh 4d": 61, "O 2p": 19, "In 5s": 5, "In 5p": 2, "the rest": 13}, "shares_of_the_highest_filled_state_percent": {"Rh 4d": 68, "O 2p": 27, "In 5p": 4}, "shares_of_the_lowest_empty_state_percent": {"In 5s": 37, "O 2p": 13, "Rh 4d": 10, "In 5p": 1, "the rest": 39}}, "ground_state": {"method": "r²SCAN", "program": "our DFT code", "energy_above_hull_meV_per_atom": 47, "magnetic_order": "none"}, "notes_on_the_results": {"notes": ["The remaining notes are on the crystal's structure and ground state.", "Another structure of this formula, one from the Materials Project in space group P2_1/c, lies 30 meV per atom below the crystal."]}, "run_times": {"this_property": ["Our DFT code, r²SCAN single point with density of states (20 atoms, 144 k-points, 770-point k-mesh for the density of states): 28 s on 16 vCPUs (AMD EPYC)."]}}